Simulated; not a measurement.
{"formula": "Y2Se3", "space_group": "Fddd", "property": "point defect", "of": {"defect": "As on Se's site", "site": ["Se", "32h", 0.1178, 0.3729, 0.2063]}, "method": {"name": "HSE06 supercell at one k-point, with the atoms held where r²SCAN+rVV10 left them after a search in PBEsol, and corrected for its size", "program": "VASP 6.6.1, with our DFT code for the band gap and the permittivities, and pydefect 0.10.1 for the correction", "known_error": "Only two deep acceptors' levels were checked, which were 0.06 and 0.13 eV deeper than measured; it binds localised holes less deeply than our study in r²SCAN, by up to 2 eV in the widest gaps."}, "notes": ["Charges from +3 to −1 were calculated, in a supercell of 60 atoms whose images lie 11.5 Å apart. There, at one mean-value k-point, away from Γ, VASP relaxed 20 defect structures with PBEsol, and then, with r²SCAN+rVV10, the best at each charge that the defect held. A relaxation stops, often at its first step in the second functional, once it is predicted to gain under 4 meV more in the first or 8 meV in the second, and that gain is counted. One that runs out of steps may have up to 50 meV left. The size correction (after Kumagai and Oba) uses a static permittivity of 14.3 to 15.1 by axis. Of two sites it is on the one that is lowest at a charge of −1, by 0.09 eV in PBEsol. Its other charges were started only there, and on another site its levels may differ.", "VASP then ran HSE06 on six of the defect's structures and on the perfect cell, with the atoms held. Those are the states that were stable in r²SCAN or might become so, and the hybrid hasn't tested any other charge. The valence-band top is the perfect cell's highest level, moved by r²SCAN's step from its k-point to the true top, and the gap of 2.1 eV is HSE06's by our DFT code.", "Only the nearest neighbours are listed, so longer bonds may be left out.", "The remaining notes are on the crystal's structure and ground state.", "The gap in r²SCAN+rVV10 is typically 20 to 30% too narrow, by our tests."], "caution": "Some of these results are doubtful; see the notes after them.", "structure": {"origin_choice": 2, "cell": {"a": 8.176, "b": 11.46, "c": 24.404}, "sites": [["Y", "16g", 0.125, 0.125, 0.0409], ["Y", "16g", 0.125, 0.125, 0.3779], ["Se", "16e", 0.368, 0.125, 0.125], ["Se", "32h", 0.1178, 0.3729, 0.2063]], "relaxed_in": "r²SCAN+rVV10", "starting_structure": "a calculated one from the Materials Project"}, "values": {"host_band_gap_eV": 2.07, "stable_charges": [3, 1, 0, -1], "transition_levels": [{"charges": "+3/+1", "above_valence_band_eV": 0.28, "below_conduction_band_eV": 1.79}, {"charges": "+1/0", "above_valence_band_eV": 0.62, "below_conduction_band_eV": 1.46}, {"charges": "0/-1", "above_valence_band_eV": 0.88, "below_conduction_band_eV": 1.2}]}, "ground_state": {"method": "r²SCAN+rVV10", "program": "our DFT code", "energy_above_hull_meV_per_atom": 0, "magnetic_order": "none"}, "notes_on_the_results": {"notes": ["As the Fermi level rises through the gap, the defect's charge goes from +3 to +1, then 0, then −1. (+3/+1) lies 0.28 eV above the valence-band top and 1.79 eV below the conduction-band bottom. It takes more than one electron at once (negative U), and there the charge +2 lies 0.33 eV higher. (+1/0) lies 0.62 eV above the valence-band top and 1.46 eV below the conduction-band bottom. (0/−1) lies 0.88 eV above the valence-band top and 1.20 eV below the conduction-band bottom.", "Counting from the valence-band top, the study from r²SCAN+rVV10's energies, in the same gap, has (+3/+1) at 0.20 eV; (+1/0) unsettled at 0.27 eV; (0/−1) at 0.89 eV. That study's energy at a charge of 0 isn't plain r²SCAN's, whose self-interaction tends to spread a carrier. The trapped hole's energy is taken from its orbital, as calculated in the same structure without that carrier.", "At a charge of −1, it has 4 Y at 2.79 Å, where Se had 4 Y at 2.85 Å. At a charge of 0, with one unpaired electron and 59% of the atoms' spin on one As, it has 4 Y at 2.85 to 2.89 Å, where Se had 4 Y at 2.85 Å. At a charge of +1, it has 1 Se at 2.59 Å and 4 Y at 2.77 to 2.97 Å, where Se had 4 Y at 2.85 Å, and lies 0.6 Å off the site, and one Se atom has moved 0.7 Å towards the defect's site. At a charge of +3, it has 2 Se at 2.44 Å and 1 Y at 2.81 Å, where Se had 4 Y at 2.85 Å (of which 3 Y are now 3.11 to 4.26 Å away), and lies 1.8 Å off the site, and one Y atom has moved 1.4 Å away from the defect's site.", "With self-interaction taken out, the study in r²SCAN traps a hole 0.89 eV from the valence-band top, at a charge of 0. Methods can differ by half an eV or more on such a carrier, even on one structure.", "That near the valence-band top, and at so high a charge, (+3/+1) may not lie in the gap at all, given the error of the correction for the cell's size.", "In r²SCAN another spin lay about as low at a charge of +1. The hybrid wasn't run with that spin, so such a charge may be more stable than it seems here."]}, "run_times": {"this_property": ["Our DFT code, r²SCAN single point (20 atoms, 25 k-points): 19 s on 4 vCPUs (AMD EPYC).", "Our DFT code, r²SCAN single point (20 atoms, 96 k-points): 13 s on 16 vCPUs (AMD EPYC).", "Our DFT code, r²SCAN single point with band energies (20 atoms, 25 k-points, bands at 33 k-points): 14 s on 16 vCPUs (AMD EPYC).", "Our DFT code, r²SCAN single point with band energies (20 atoms, 25 k-points, bands at 8 k-points): 22 s on 4 vCPUs (AMD EPYC).", "Our DFT code, HSE06 single point with band energies (20 atoms, 25 k-points, bands at 1 k-point): 2.8 min on 32 vCPUs (AMD EPYC).", "Our DFT code, r²SCAN single point with band energies (20 atoms, 32 k-points, bands at 4 k-points): 20 s on 4 vCPUs (AMD EPYC).", "Our DFT code, r²SCAN DFPT Γ-point phonons, permittivity and Born charges with their ground state (20 atoms, 32 k-points, further k-points of its own for the field's response): 2.4 min on 16 vCPUs (AMD EPYC).", "pydefect, finite-size charge corrections, 31 runs: 2 to 4 s each on 4 vCPUs (AMD EPYC), summing to 87 s.", "Its runs, timed or not, include those on the perfect crystal, and the semilocal search for the defect's structures."]}}